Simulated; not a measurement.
{"formula": "FeH2Cl2", "space_group": "Cccm", "property": "refractive index and optical absorption", "method": {"name": "r²SCAN+U+rVV10 by independent particles, moved to HSE06's gap, without excitons, local fields, phonons or spin–orbit coupling", "program": "dft", "known_error": "We have no test on magnets, and in our tests on 54 other crystals with direct gaps over 1.2 eV, it missed the refractive index measured below the gap by 3% on average."}, "notes": ["In a magnet one shift for all transitions is crude, and those within an ion's own shell, which colour many such crystals, are missing. Local fields would lower the index and the absorption most for light polarised perpendicular to its layers. In our tests on four layered semiconductors, that index less the one within the layers was 0.2 to 0.6 too high, so a large birefringence may be half the real one, and a small one many times too small or of the wrong sign.", "The onsets share the error of HSE06's gap. In our tests on 44 magnetic insulators of 3d metals, HSE06 missed the measured gap, mostly an edge of absorption, by 0.7 eV on average, and was usually too wide.", "The remaining notes are on the crystal's structure and ground state.", "In our tests on five chlorides and bromides, the gap in r²SCAN with a U was up to 1.5 eV too narrow.", "r²SCAN+U+rVV10 can choose the wrong magnetic order, or give one to a crystal that really has none."], "structure": {"cell": {"a": 5.355, "b": 5.513, "c": 12.793}, "sites": [["Fe", "4a", 0, 0, 0.25], ["H", "8l", 0.199, 0.296, 0], ["Cl", "8k", 0.25, 0.25, 0.3518]], "relaxed_in": "r²SCAN+U+rVV10 (U = 2.5 eV on Fe)", "starting_structure": "a calculated one from the Alexandria database"}, "values": {"refractive_index_at_long_wavelengths": 1.68, "electronic_permittivity": 2.82, "refractive_index_at_589_nm": 1.71, "refractive_index_at_589_nm_by_polarisation": {"along a": 1.73, "along b": 1.71, "along c": 1.69}, "birefringence_at_long_wavelengths": 0.034, "birefringence_at_589_nm": 0.038, "abbe_number": 32, "onset_of_direct_absorption_at_1_per_μm_eV": 3.82, "onset_above_band_gap_eV": 0.24, "onset_of_direct_absorption_at_10_per_μm_eV": 5.07, "direct_absorption_at_589_nm_per_μm": 0, "efficiency_of_an_ideal_solar_cell_0.5_μm_thick_by_direct_absorption_percent": 0.3}, "ground_state": {"method": "r²SCAN+U+rVV10", "program": "dft", "energy_above_hull_meV_per_atom": 59, "magnetic_order": "antiferromagnetic"}, "notes_on_the_results": {"notes": ["Every transition is moved up by 0.73 eV, which makes the least direct gap 3.63 eV, as in HSE06. The band gap in HSE06 is 3.58 eV, and without phonons nothing is absorbed between the two.", "The transition across r²SCAN+U+rVV10's least direct gap is forbidden or nearly so: its Kane energy 2|p|²/m is under 0.01 eV. No transition at that point up to 3.0 eV higher has a mean Kane energy of 1 eV.", "Some polarisation reaches 1 per μm at 3.79 eV, and each has done so by 4.25 eV. But they don't all reach it at once until 5.04 eV. By axis, it is first reached at 4.24 eV along a, 3.87 eV along b and 3.79 eV along c.", "Up to 11 eV, the mean ε₂, smoothed by 0.1 eV, has peaks of 0.25 at 4.4 eV, 1.3 at 5.7 eV, 1.3 at 6.5 eV and 2.4 at 7.9 eV.", "The remaining notes are on the crystal's structure and ground state.", "The crystal's relaxation began in space group C2/c with 10 atoms in the primitive cell, and ended within 0.03 Å of the higher symmetry of space group Cccm."]}, "run_times": {"this_property": ["HSE06 single point with band energies (20 atoms, 18 k-points, bands at 7 k-points, spin-polarised): 56 s on 16 vCPUs (Intel Xeon).", "r²SCAN+U+rVV10 single point with independent-particle optics (20 atoms, 100 k-points, 50-point k-mesh for the optics, 158 bands, k·p interpolation between the k-points, spin-polarised): 61 s on 16 vCPUs (Intel Xeon).", "r²SCAN+U+rVV10 single point with independent-particle optics (20 atoms, 100 k-points, 1 k-point for the optics, 56 empty bands, spin-polarised): 49 s on 16 vCPUs (Intel Xeon).", "Together these used 44 vCPU-minutes."]}}